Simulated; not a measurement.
{"subject": "4H-SiC with Ge on 2.78% of the Si sites (1.3×10²¹ cm⁻³)", "series": ["Dopants on 2.78% of the Si sites of 4H-SiC (1.3×10²¹ cm⁻³)", "Ge on Si in 4H-SiC"], "host": {"name": "4H-SiC", "space_group": "P6_3mc", "conventional_vectors_ang": {"a": [1.539, -2.665, 0.0], "b": [-3.078, 0.0, 0.0], "c": [0.0, 0.0, -10.077]}, "about": "Its lattice was relaxed beforehand in our DFT code, with r²SCAN.", "conduction_edge_at": "M", "valence_edge_at": "Γ"}, "cell": {"about": "One neutral dopant in a periodic cell with the undoped lattice, so the dopants form an ordered array, all of them substitutional, with no pairs, clusters or compensating defects. It doesn't show whether so much can be dissolved, or how much of it would be active in a real sample. In particular, one neutral dopant can't form a negative DX centre by taking another's electron.", "formula": "Si35C36Ge", "nearest_dopants_apart_ang": 9.2, "vectors_ang": [[9.233, 0.0, 0.0], [-4.617, 7.996, 0.0], [0.0, 0.0, 10.077]]}, "structure": {"method": "r²SCAN in VASP 6.6.1 (our patched build), on a k-mesh of 3×3×3, through Γ, with our own optimiser. PBEsol first relaxed 12 starts with no symmetry in a cell of 72 atoms: the dopant on each of the 2 distinct sites, and on the best one or two, with its neighbours moved out or in, with a bond broken in either of two ways, and shaken. r²SCAN then relaxed the lowest few there, each with the symmetry that it nearly had, and the best once more with no symmetry and a bond stretched. A form with less symmetry is taken only if it's lower by about 0.03 eV. In r²SCAN, a dopant whose valence differs from the replaced atom's began with a moment, and unless one is given lost it, or was lower without it. A hybrid's own relaxation, which wasn't run, might trap a carrier that this leaves free.", "site": "Si 2b, beside 4 C (hexagonal)", "point_group": "3m", "keeps_the_site's_symmetry": true, "dopant's_move_ang": 0.0, "bonds_ang": ["C 1.953", "C 1.953", "C 1.953", "C 1.965"], "the_replaced_atom's_bonds_ang": ["C 1.886", "C 1.886", "C 1.886", "C 1.895"], "atoms_near_the_dopant_ang": ["Ge 0.000 0.000 0.000", "C 1.593 0.920 -0.656", "C -1.593 0.920 -0.656", "C 0.000 -1.840 -0.656", "C 0.000 0.000 1.965", "Si -1.547 2.673 -0.003", "Si 1.542 -2.676 -0.003", "Si 3.088 0.003 -0.003", "Si 1.547 2.673 -0.003", "Si -3.088 0.003 -0.003", "Si -1.542 -2.676 -0.003", "Si 1.548 0.894 -2.531", "Si 1.545 0.892 2.534", "Si -1.548 0.894 -2.531", "Si -1.545 0.892 2.534", "Si 0.000 -1.787 -2.531", "Si 0.000 -1.784 2.534", "C 0.000 3.553 -0.631", "C 3.077 -1.777 -0.631", "C -3.077 -1.777 -0.631", "C 1.539 -0.889 -3.142", "C 0.000 1.777 -3.142", "C -1.539 -0.889 -3.142", "C -1.539 2.664 1.893", "C 1.538 -2.665 1.893", "C 3.077 0.000 1.893", "C 1.539 2.664 1.893", "C -3.077 0.001 1.893", "C -1.538 -2.665 1.893"], "other_forms": [{"energy_over_it_eV": 0.03, "site": "Si 2a, beside 4 C (quasi-cubic)", "point_group": "3m", "keeps_the_site's_symmetry": true, "dopant's_move_ang": 0.01, "bonds_ang": ["C 1.951", "C 1.951", "C 1.951", "C 1.957"]}], "notes": ["Another site or form lies close, and the other methods might prefer it."]}, "lattice_strain": {"method": "r²SCAN in VASP 6.6.1 (our patched build): the doped cell's stress, less the undoped cell's and corrected for the plane waves' cutoff and the forces left on its atoms, over the host's stiffness. This is the strain that would free the cell, to first order, averaged over the dopant's orientations. It includes the free carriers' own effect. The bands below are at the undoped lattice, and the gap's further change is the undoped host's under this strain, in r²SCAN.", "known_error": "Against measured lattices, for 17 dopants in Si, Ge, diamond, GaAs, GaSb and two oxides, the median error in the strain over the dopants' density was 0.25 Å³, or 9%, with every sign right, which passed our check. In those oxides, Nb's in SrTiO₃ was 1% too large, and Sn's in In₂O₃ 37% too small. It has no layered host.", "mean_linear_strain_percent": 0.138, "by_axis_percent": {"across c": 0.138, "along c": 0.137}, "linear_strain_over_the_dopants'_density_ang3": 1.02, "gap's_further_change_eV": -0.002}, "bands": {"method": "Each method is a self-consistent run in VASP 6.6.1 (our patched build) on the structure above, with a Gaussian smearing of 0.08 eV and no spin–orbit coupling. Our own script unfolds its orbitals by projecting them on the host's Bloch states. A doped cell's band edge is where most of the weight of the host's edge state has gone, so the dopant's own states may lie in the gap beyond it. Where the dopant splits degenerate states, an edge or valley is the mean of those that fold onto one k-point of the cell. Changes are from the same cell with no dopant, and an edge's own shift is against the mean potential at the cores of the host's atoms beyond the dopant's neighbours. A share on an atom is that of the weight within all the atoms' spheres. Carriers count as free where over half of their orbital (or 35%, if that gives a whole number of them) lies on the host's few states nearest the edge, or nearly all on its nearest dozen, and the edge itself holds some. Two filled orbitals that share one such state evenly count as one. The plane waves reach 430 eV, with the PAW files C_GW, Ge_d_GW and Si_GW. The array folds host states near the conduction edge onto each other, and the dopant's self-consistent potential mixes them. The scattering potential is the root-mean-square matrix element between those that first become nearly level, about 0.40 eV from the edge and 0.79 Å⁻¹ apart, times the cell's volume. Where a second band is nearly level at the same wavevector, the mean includes the element with it too, which may be zero by symmetry. In the Born approximation the rate of scattering between them goes as its square. It isn't a mobility, and says nothing of scattering between other states. It's left out where the dopant mixes them strongly with further levels.", "known_error": "For 11 isovalent dopants in tetrahedral hosts and In₂O₃, HSE06's change of gap, with the lattice free, always had the measured sign, and a median error of 0.02 eV, or 18% (15 to 34% in the meta-GGAs). It missed our check on the differences between one host's dopants. In our tests on F in ZnO and Al in Si, a cutoff of 620 eV with finer grids moved the meta-GGAs' change of gap, Fermi level and mass by at most 1%. For Al in 54 atoms of Si, a finer k-mesh moved HSE06's by 3%, 1% and under 1%. The array's shape matters. For 147 dopants in two shapes of cell, scaled to one concentration, r²SCAN's change of gap differed by a median of 0.012 eV (28% of it), and for one in ten by over 0.04 eV, or more than its own size.", "HSE06, a screened hybrid": {"k_mesh": "2×2×2, shifted off Γ", "spin": "It was run without spin.", "outcome": "It gives no free carriers.", "undoped_gap_eV": 3.137, "gap_change_eV": 0.013, "conduction_edge": {"shift_eV": 0.023, "weight_kept_percent": 99, "on_the_dopant_percent": 1.4}, "valence_edge": {"shift_eV": 0.009, "weight_kept_percent": 99, "on_the_dopant_percent": 1.2}, "gap_between_the_cell's_filled_and_empty_bands_at_the_k_points_run_eV": 3.144, "conduction_band_at_the_level_that_one_electron_for_each_dopant_would_reach": {"slope_over_the_undoped_band's": 1.0, "at_each_pair_of_k_points": [0.99, 1.0, 1.0, 1.0], "with_only_the_seven_nearest_put_down_to_the_array": 1.0, "with_the_array's_own_slowing": 1.0, "weight_kept_percent": 98, "on_the_dopant_percent": 1.5, "mostly_in_its_shell": "d", "on_the_replaced_atom_when_undoped_percent": 1.9}, "scattering_potential_for_electrons_eV_ang3": 6.0}, "r²SCAN, a meta-GGA": {"k_mesh": "6×6×6, shifted off Γ", "spin": "It was run without spin.", "outcome": "It gives no free carriers.", "undoped_gap_eV": 2.605, "gap_change_eV": 0.013, "conduction_edge": {"shift_eV": 0.023, "weight_kept_percent": 99, "on_the_dopant_percent": 1.5}, "valence_edge": {"shift_eV": 0.01, "weight_kept_percent": 99, "on_the_dopant_percent": 1.2}, "gap_between_the_cell's_filled_and_empty_bands_at_the_k_points_run_eV": 2.613, "conduction_band_at_the_level_that_one_electron_for_each_dopant_would_reach": {"slope_over_the_undoped_band's": 1.0, "at_each_pair_of_k_points": [0.99, 1.0, 1.0, 1.0], "with_only_the_seven_nearest_put_down_to_the_array": 1.0, "with_the_array's_own_slowing": 1.0, "weight_kept_percent": 98, "on_the_dopant_percent": 1.5, "mostly_in_its_shell": "d", "on_the_replaced_atom_when_undoped_percent": 1.9}, "scattering_potential_for_electrons_eV_ang3": 6.0}, "TASK, a meta-GGA made for band gaps": {"k_mesh": "6×6×6, shifted off Γ", "spin": "It was run without spin.", "outcome": "It gives no free carriers.", "undoped_gap_eV": 2.955, "gap_change_eV": 0.013, "conduction_edge": {"shift_eV": 0.025, "weight_kept_percent": 99, "on_the_dopant_percent": 1.7}, "valence_edge": {"shift_eV": 0.012, "weight_kept_percent": 99, "on_the_dopant_percent": 1.2}, "gap_between_the_cell's_filled_and_empty_bands_at_the_k_points_run_eV": 2.964, "conduction_band_at_the_level_that_one_electron_for_each_dopant_would_reach": {"slope_over_the_undoped_band's": 0.99, "at_each_pair_of_k_points": [0.95, 1.01, 1.0, 1.0], "with_only_the_seven_nearest_put_down_to_the_array": 0.99, "with_the_array's_own_slowing": 0.99, "weight_kept_percent": 99, "on_the_dopant_percent": 1.6, "mostly_in_its_shell": "d", "on_the_replaced_atom_when_undoped_percent": 1.9}, "scattering_potential_for_electrons_eV_ang3": 6.0}, "LAK, a meta-GGA made for gaps and bonding": {"k_mesh": "6×6×6, shifted off Γ", "spin": "It was run without spin.", "outcome": "It gives no free carriers.", "undoped_gap_eV": 3.008, "gap_change_eV": 0.012, "conduction_edge": {"shift_eV": 0.023, "weight_kept_percent": 99, "on_the_dopant_percent": 1.5}, "valence_edge": {"shift_eV": 0.011, "weight_kept_percent": 99, "on_the_dopant_percent": 1.3}, "gap_between_the_cell's_filled_and_empty_bands_at_the_k_points_run_eV": 3.015, "conduction_band_at_the_level_that_one_electron_for_each_dopant_would_reach": {"slope_over_the_undoped_band's": 1.0, "at_each_pair_of_k_points": [0.99, 1.0, 1.0, 1.0], "with_only_the_seven_nearest_put_down_to_the_array": 1.0, "with_the_array's_own_slowing": 1.0, "weight_kept_percent": 98, "on_the_dopant_percent": 1.5, "mostly_in_its_shell": "d", "on_the_replaced_atom_when_undoped_percent": 1.9}, "scattering_potential_for_electrons_eV_ang3": 6.0}, "agreement": "The methods agree on the number of free carriers. At the undoped lattice the gap widens in HSE06, r²SCAN, TASK and LAK."}, "run_times": ["PBEsol relaxation of a doped cell in VASP, 12 runs (72 atoms): 155 to 446 s each on 8 vCPUs (AMD EPYC, Intel Xeon).", "r²SCAN relaxation of a doped cell in VASP, 2 runs (72 atoms): 607 to 633 s each on 16 vCPUs (AMD EPYC).", "r²SCAN relaxation of a doped cell in VASP (72 atoms): 1,098 s on 32 vCPUs (AMD EPYC).", "r²SCAN stress of the doped cell in VASP (72 atoms): 589 s on 32 vCPUs (AMD EPYC).", "r²SCAN stress of the undoped cell in VASP (72 atoms): 927 s on 32 vCPUs (AMD EPYC).", "r²SCAN bands of the doped cell in VASP (72 atoms): 601 s on 32 vCPUs (Intel Xeon).", "r²SCAN bands of the undoped cell in VASP (72 atoms): 363 s on 32 vCPUs (AMD EPYC).", "TASK bands of the doped cell in VASP (72 atoms): 607 s on 32 vCPUs (AMD EPYC).", "TASK bands of the undoped cell in VASP (72 atoms): 345 s on 32 vCPUs (Intel Xeon).", "LAK bands of the doped cell in VASP (72 atoms): 642 s on 32 vCPUs (AMD EPYC).", "LAK bands of the undoped cell in VASP (72 atoms): 442 s on 32 vCPUs (AMD EPYC).", "HSE06 bands of the doped cell in VASP (72 atoms): 3,137 s on 32 vCPUs (AMD EPYC).", "HSE06 bands of the undoped cell in VASP (72 atoms): 2,150 s on 32 vCPUs (AMD EPYC)."]}